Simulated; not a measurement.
{"formula": "TiTaW2", "space_group": "F-43m", "property": "plasma frequency and Fermi velocity", "method": {"name": "r²SCAN", "program": "The DFT code and BoltzTraP2 26.3.1", "known_error": "In our tests on 28 metals, its plasma frequencies missed the measured ones by 13% in the median and were mostly too high, most of all in the magnets Fe and FeSn, at 1.7 and 2.6 times the measured."}, "notes": ["BoltzTraP2 interpolated the bands from 120 irreducible k-points. The sums over the Fermi surface are at 300 K, without spin–orbit coupling. The plasma frequency is Drude's, unscreened. All electrons are taken to have one mean free path λ, which isn't calculated. Correlations that make electrons heavier are left out."], "values": {"plasma_frequency_eV": 7.57, "rms_fermi_velocity_1e5_m_per_s": 5.78, "resistivity_times_mean_free_path_1e-16_ohm_m2": 5.18}, "structure": {"cell": {"a": 6.397}, "sites": [["Ti", "4a", 0, 0, 0], ["Ta", "4c", 0.25, 0.25, 0.25], ["W", "4b", 0.5, 0.5, 0.5], ["W", "4d", 0.75, 0.75, 0.75]], "relaxed_in": "r²SCAN", "starting_structure": "a calculated one from the Open Quantum Materials Database"}, "ground_state": {"method": "r²SCAN", "program": "dft", "energy_above_hull_meV_per_atom": 69, "magnetic_order": "none"}, "notes_on_the_results": {"notes": ["On their own k-mesh, these sums have 1.08 states per eV and atom at the Fermi level."]}, "run_times": {"this_property": ["r²SCAN single point with band energies, 3 runs (4 atoms, 9×9×9 k-mesh): from 7 s (bands at 47 k-points) to 19 s (bands at 320 k-points) on 4 vCPUs (AMD EPYC), summing to 36 s.", "BoltzTraP2, band interpolation and Boltzmann transport, 2 runs (4 atoms, 5 bands): 15 s (47 irreducible k-points) and 15 s (120 irreducible k-points) on 4 vCPUs (AMD EPYC).", "Together these used 4.4 vCPU-minutes."]}}